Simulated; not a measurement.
{"formula": "ZrTi2Ni3PdAs4", "space_group": "Pm", "property": "plasma frequency and Fermi velocity", "method": {"name": "r²SCAN", "program": "The DFT code and BoltzTraP2 26.3.1", "known_error": "In our tests on 28 metals, its plasma frequencies missed the measured ones by 13% in the median and were mostly too high, most of all in the magnets Fe and FeSn, at 1.7 and 2.6 times the measured."}, "notes": ["BoltzTraP2 interpolated the bands from 893 irreducible k-points. The sums over the Fermi surface are at 300 K, without spin–orbit coupling. The plasma frequency is Drude's, unscreened. All electrons are taken to have one mean free path λ, which isn't calculated. Correlations that make electrons heavier are left out."], "caution": "Some of these results are doubtful; see the notes after them.", "structure": {"cell": {"a": 6.279, "b": 3.776, "c": 7.197, "beta": 90.84}, "sites": [["Zr", "1a", 0, 0, 0], ["Ti", "1b", 0.0677, 0.5, 0.6201], ["Ti", "1b", 0.5585, 0.5, 0.4876], ["Ni", "1a", 0.9011, 0, 0.3689], ["Ni", "1b", 0.1519, 0.5, 0.2589], ["Ni", "1b", 0.6805, 0.5, 0.8669], ["Pd", "1a", 0.3875, 0, 0.748], ["As", "1a", 0.2845, 0, 0.4078], ["As", "1a", 0.7822, 0, 0.674], ["As", "1b", 0.3025, 0.5, 0.9537], ["As", "1b", 0.7612, 0.5, 0.1924]], "relaxed_in": "r²SCAN", "starting_structure": "a calculated one from the Open Quantum Materials Database"}, "values": {"plasma_frequency_eV": 0.86, "rms_fermi_velocity_1e5_m_per_s": 1.63, "resistivity_times_mean_free_path_1e-16_ohm_m2": 118, "lowest_plasma_frequency_eV": 0.65, "highest_plasma_frequency_eV": 0.98, "resistivity_times_mean_free_path_along_best_axis_1e-16_ohm_m2": 88.8, "resistivity_times_mean_free_path_along_worst_axis_1e-16_ohm_m2": 191}, "ground_state": {"method": "r²SCAN", "program": "dft", "energy_above_hull_meV_per_atom": 32, "magnetic_order": "none"}, "notes_on_the_results": {"notes": ["The plasma frequency is 0.98 eV along b, 0.91 along [10−1] and 0.65 at 8° from [101], with a root mean square of 0.86. On their own k-mesh, these sums have 0.17 states per eV and atom at the Fermi level.", "The resistivity times λ is 88.8 × 10⁻¹⁶ Ω m² along b, 111 at 4° from [10−1] and 191 at 4° from [101], with a harmonic mean of 118.", "In this method it has few carriers, whose number rests on a slight overlap of the bands, so these figures are only rough."]}, "run_times": {"this_property": ["r²SCAN single point with band energies, 5 runs (11 atoms, 280 k-points): from 16 s (bands at 341 k-points) to 60 s (bands at 893 k-points) on 16 vCPUs, summing to 2.7 min.", "BoltzTraP2, band interpolation and Boltzmann transport, 3 runs (11 atoms, 4 bands): from 2 s (124 irreducible k-points) to 6 s (893 irreducible k-points) on 4 vCPUs (AMD EPYC), summing to 10 s.", "Together these used 43 vCPU-minutes."]}}